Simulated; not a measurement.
{"material": "amorphous SiO₂/largely crystalline HfO₂ with an oxide layer of 50% Ca and 50% Nb, at 3.6×10¹⁴ cations/cm²", "family": "thinner and thicker dipole layers between amorphous silica and largely crystalline hafnia", "design": {"dopant": "Ca", "codopant": "Nb", "share": 50, "cations": 4}, "added_cations_1e14_per_cm2": {"Ca": 1.81, "Nb": 1.81}, "method": "Learned potentials made this structure. NEP89 quenched the two films, and PET-MAD relaxed them, and then, with every mass set to 25 u, melted the middle of the stack at 5000 K, held it at 3200 K for 4.5 ps, cooled it to 1400 K in 9 ps and then to 100 K, and relaxed it. r²SCAN at 500 eV (PAW, Γ point, dipole correction) then relaxed it for up to 12 steps, towards 0.12 eV/Å. Atoms tagged 0 stayed where the potentials put them, and those tagged 2 moved as one body. The undoped stacks' and crystalline oxides' values were calculated beforehand in the DFT code, with the same PAW files. A threshold shift is the vacuum step of a blank, which is the same stack with a layer of HfO₂, less this stack's. The blank's layer has as many cations as this one. What HSE06 adds to the blank is taken from a blank with eight. No cell was tested for whether bonds still join the silica to the hafnia.", "check_against_measurements": "At this dose the method failed its check. With La, Al and Y, mean shifts from the blank were 0.165 V off, where predicting no shift gives 0.166, though the three came out in the measured order. From the stack with no layer, which wasn't the check's zero, they were 0.05 V off. The measured values were interpolated or scaled from other doses, and the other elements and quantities are unchecked at this one. No measured shift was compared for Ca. No measured shift was compared for Nb.", "limits": "There is no silicon channel, gate metal or fixed charge, and the layer was put at the interface by hand. The potentials have no explicit long-range electrostatics. PET-MAD's energies favour large dipoles more than r²SCAN's do, so it probably exaggerates differences between layers. The slab's free faces can set its gap. The melt's height is fixed by an assumed volume for each oxide, which the added thickness mostly repeats.", "note": "This is one small glass. Its step scatters from glass to glass by 0.6 to 1.2 V, depending on the layer, so only the mean of many is a prediction. A state's shares are as the DFT code divides it among the atoms, and another division would give other shares.", "zero_of_the_shifts": "The blank only adds HfO₂ to HfO₂, which should shift nothing, yet its vacuum step lies 0.21 ± 0.05 V from that of the stack with no layer, for an unknown cause. So the zero of these shifts is unsure by about that much, and those from the blank were mostly more negative than the measured ones.", "threshold_shift_of_all_cells_V": {"mean": -0.224, "standard_error": 0.067, "cells": 128, "mean_from_the_stack_with_no_layer": -0.011}, "r2SCAN": {"vacuum_step_hafnia_less_silica_eV": -0.533, "slab_gap_eV": 3.124, "highest_filled_state_shares": {"O": 0.95, "Si": 0.0, "Hf": 0.05, "Nb": 0.0, "Ca": 0.0}, "lowest_empty_state_shares": {"O": 0.34, "Si": 0.01, "Hf": 0.11, "Nb": 0.53, "Ca": 0.01}, "threshold_shift_V": -0.384, "largest_force_left_eV_per_angstrom": 0.167, "dopants": {"Ca": {"effective_coordination_number": 5.59, "oxygen_bond_angstrom": 2.371, "share_of_its_oxygens_on_Si": 0.31, "share_of_its_oxygens_on_Hf": 0.85}, "Nb": {"effective_coordination_number": 4.71, "oxygen_bond_angstrom": 1.923, "share_of_its_oxygens_on_Si": 0.27, "share_of_its_oxygens_on_Hf": 0.64}}, "Si_O_Si_bridges": 44, "oxygens_on_one_Si": 8, "O_O_bonds": 0}, "structure_from_the_learned_potentials": {"cell_angstrom": [10.5, 10.5, 28.0], "elements": "O Si O O O O O O Si Si O O O Si O O O Si O O Si O O O Si Si O Si Si Si Si O O O O O O Si Si O Si O Si O O O O O Si Si O O O Si O O O Si O O Si O Si O O Si Si O O O O O Hf O O O Hf O O O O O O O O O Hf O Hf O O O O O O O Hf O O O O O Hf O Hf O O O Hf O Hf Hf Hf O O O Hf O Hf Hf O O O Hf Hf O Hf O Hf O O Hf O O O Hf O Hf Hf Hf O Hf O O Nb Ca O Ca O O O Nb O O O", "tags": "11000011000111110101000110110001100010001001010111000100100101010110100021211122221122221212212211122111121222221212111121122122212211111212211111111111111", "positions_angstrom": [[8.44, 6.764, 11.734], [0.758, 1.229, 9.402], [7.84, 9.416, 5.781], [8.157, 5.403, 7.571], [1.144, 0.239, 6.028], [3.814, 4.537, 5.769], [6.882, 8.761, 10.368], [6.984, 0.857, 9.742], [5.002, 1.686, 6.304], [2.759, 5.348, 6.731], [5.724, 2.92, 5.558], [3.507, 1.398, 12.145], [1.87, 0.411, 10.3], [7.619, 1.285, 15.062], [7.165, 4.484, 11.652], [6.92, 7.501, 18.042], [7.448, 3.324, 9.079], [8.648, 5.164, 11.413], [1.737, 1.59, 8.15], [5.841, 8.418, 13.683], [8.158, 5.497, 5.943], [0.932, 2.723, 5.83], [3.029, 6.828, 6.15], [9.16, 5.113, 9.887], [8.24, 8.329, 11.21], [9.995, 9.21, 8.834], [9.568, 8.665, 10.317], [0.499, 3.134, 11.83], [6.322, 9.556, 6.347], [4.019, 7.942, 6.765], [8.679, 4.283, 8.621], [5.238, 5.524, 10.148], [7.977, 8.932, 15.199], [1.177, 5.092, 6.63], [6.14, 9.698, 7.965], [0.122, 8.522, 5.785], [0.499, 1.982, 12.945], [4.744, 5.787, 8.627], [5.435, 4.437, 6.012], [9.903, 0.354, 8.883], [5.637, 4.245, 11.098], [5.652, 0.36, 5.687], [0.051, 3.935, 6.408], [4.683, 3.949, 12.389], [9.838, 3.474, 7.803], [5.334, 2.887, 10.266], [8.956, 8.503, 7.821], [2.056, 3.682, 11.907], [3.358, 0.192, 10.906], [6.3, 2.21, 9.16], [4.578, 7.365, 8.202], [5.369, 8.294, 5.934], [9.338, 4.465, 5.454], [7.138, 9.358, 13.882], [8.583, 6.984, 5.543], [2.973, 9.179, 6.675], [0.249, 2.477, 10.336], [1.333, 9.26, 6.632], [5.412, 1.902, 7.849], [9.858, 4.32, 12.155], [9.041, 8.372, 6.199], [8.99, 0.983, 14.292], [1.845, 1.586, 6.53], [8.156, 9.174, 12.605], [5.596, 4.886, 7.574], [3.328, 3.018, 12.695], [6.146, 9.975, 9.543], [3.397, 1.702, 6.121], [3.378, 9.358, 11.783], [3.217, 5.222, 8.314], [0.969, 8.95, 8.188], [6.674, 5.241, 5.314], [6.281, 7.72, 22.26], [2.448, 0.899, 14.845], [10.237, 5.982, 22.634], [1.571, 4.018, 17.379], [7.881, 9.288, 17.298], [9.173, 2.69, 18.918], [2.179, 9.478, 22.681], [4.984, 9.469, 22.63], [2.497, 4.222, 20.857], [10.278, 4.233, 20.67], [6.525, 6.283, 15.536], [3.631, 2.518, 19.08], [2.18, 5.972, 22.675], [7.753, 0.723, 20.869], [6.279, 0.721, 22.257], [7.425, 9.474, 22.686], [10.4, 4.32, 18.528], [10.284, 0.724, 20.673], [5.967, 9.768, 17.718], [10.229, 2.485, 22.624], [2.503, 0.723, 20.866], [6.636, 4.522, 17.641], [5.034, 7.714, 20.672], [7.756, 7.727, 20.876], [2.897, 9.944, 13.594], [4.097, 6.078, 14.238], [2.859, 0.704, 17.336], [5.027, 4.219, 20.664], [2.173, 2.477, 22.676], [4.176, 7.346, 16.896], [4.692, 0.841, 18.384], [9.255, 7.57, 16.872], [2.751, 2.534, 16.269], [10.286, 7.739, 20.681], [0.993, 9.637, 13.572], [7.75, 4.229, 20.864], [3.618, 5.972, 21.147], [7.42, 2.474, 22.675], [8.868, 5.977, 21.16], [1.03, 4.226, 22.253], [2.521, 5.926, 17.349], [5.033, 0.716, 20.669], [8.986, 9.288, 18.925], [4.982, 5.965, 22.626], [5.062, 7.926, 18.602], [3.878, 4.507, 16.72], [10.42, 7.743, 18.612], [7.912, 6.006, 17.099], [4.978, 2.472, 22.622], [7.246, 2.818, 15.335], [3.994, 5.947, 18.964], [1.035, 7.727, 22.264], [1.03, 0.726, 22.258], [0.624, 2.231, 15.845], [3.619, 9.473, 21.152], [7.425, 5.97, 22.684], [8.863, 2.478, 21.15], [1.505, 7.32, 16.292], [10.235, 9.485, 22.644], [3.614, 2.473, 21.146], [3.901, 9.472, 19.05], [6.273, 2.259, 18.754], [7.907, 0.821, 16.649], [7.758, 2.75, 17.524], [9.134, 4.377, 16.91], [6.275, 4.222, 22.252], [2.094, 9.425, 16.738], [8.872, 9.478, 21.164], [2.504, 7.725, 20.868], [4.892, 3.943, 18.468], [1.108, 6.058, 18.782], [9.046, 5.934, 18.979], [0.371, 0.957, 14.604], [10.241, 8.111, 14.853], [6.553, 0.373, 14.204], [5.365, 4.108, 14.983], [4.62, 10.471, 9.914], [1.407, 8.948, 18.468], [0.322, 9.967, 16.03], [4.959, 7.34, 15.051], [4.759, 2.228, 16.756], [3.54, 8.887, 15.096], [3.303, 3.152, 14.302]]}, "structure_after_r2SCAN": {"cell_angstrom": [10.5, 10.5, 28.0], "elements": "O Si O O O O O O Si Si O O O Si O O O Si O O Si O O O Si Si O Si Si Si Si O O O O O O Si Si O Si O Si O O O O O Si Si O O O Si O O O Si O O Si O Si O O Si Si O O O O O Hf O O O Hf O O O O O O O O O Hf O Hf O O O O O O O Hf O O O O O Hf O Hf O O O Hf O Hf Hf Hf O O O Hf O Hf Hf O O O Hf Hf O Hf O Hf O O Hf O O O Hf O Hf Hf Hf O Hf O O Nb Ca O Ca O O O Nb O O O", "tags": "11000011000111110101000110110001100010001001010111000100100101010110100021211122221122221212212211122111121222221212111121122122212211111212211111111111111", "positions_angstrom": [[8.384, 6.729, 11.695], [0.756, 1.219, 9.407], [7.84, 9.416, 5.781], [8.157, 5.403, 7.571], [1.144, 0.239, 6.028], [3.814, 4.537, 5.769], [6.828, 8.725, 10.311], [6.905, 0.858, 9.78], [5.002, 1.686, 6.304], [2.759, 5.348, 6.731], [5.724, 2.92, 5.558], [3.523, 1.602, 11.862], [1.822, 0.355, 10.301], [7.308, 0.984, 15.062], [7.081, 4.477, 11.647], [6.46, 7.143, 17.995], [7.448, 3.324, 9.079], [8.566, 5.129, 11.402], [1.737, 1.59, 8.15], [5.521, 8.132, 13.687], [8.158, 5.497, 5.943], [0.932, 2.723, 5.83], [3.029, 6.828, 6.15], [9.14, 5.1, 9.895], [8.158, 8.291, 11.185], [9.995, 9.21, 8.834], [9.502, 8.68, 10.318], [0.343, 3.055, 11.84], [6.322, 9.556, 6.347], [4.019, 7.942, 6.765], [8.679, 4.283, 8.621], [5.209, 5.567, 10.152], [7.634, 8.649, 15.19], [1.177, 5.092, 6.63], [6.14, 9.698, 7.965], [0.122, 8.522, 5.785], [0.175, 1.815, 12.84], [4.744, 5.787, 8.627], [5.435, 4.437, 6.012], [9.903, 0.354, 8.883], [5.551, 4.273, 11.106], [5.652, 0.36, 5.687], [0.051, 3.935, 6.408], [4.536, 4.026, 12.352], [9.838, 3.474, 7.803], [5.298, 2.945, 10.226], [8.956, 8.503, 7.821], [1.848, 3.67, 12.037], [3.322, 0.246, 10.947], [6.28, 2.226, 9.173], [4.578, 7.365, 8.202], [5.369, 8.294, 5.934], [9.338, 4.465, 5.454], [6.819, 9.083, 13.858], [8.583, 6.984, 5.543], [2.973, 9.179, 6.675], [0.222, 2.482, 10.298], [1.333, 9.26, 6.632], [5.412, 1.902, 7.849], [9.712, 4.24, 12.167], [9.041, 8.372, 6.199], [8.733, 0.713, 14.379], [1.845, 1.586, 6.53], [7.892, 9.025, 12.616], [5.596, 4.886, 7.574], [3.226, 3.022, 12.634], [6.081, 9.967, 9.546], [3.397, 1.702, 6.121], [3.349, 9.471, 11.913], [3.217, 5.222, 8.314], [0.969, 8.95, 8.188], [6.674, 5.241, 5.314], [5.736, 7.351, 22.23], [2.238, 0.717, 14.48], [9.692, 5.612, 22.604], [1.131, 3.697, 17.366], [7.421, 8.933, 17.302], [8.695, 2.335, 18.897], [1.634, 9.108, 22.651], [4.439, 9.1, 22.6], [1.953, 3.853, 20.827], [9.734, 3.864, 20.641], [6.138, 5.986, 15.519], [3.164, 2.164, 19.039], [1.635, 5.603, 22.645], [7.209, 0.354, 20.84], [5.735, 0.352, 22.227], [6.881, 9.105, 22.657], [9.949, 3.955, 18.522], [9.74, 0.355, 20.644], [5.524, 9.418, 17.805], [9.685, 2.116, 22.595], [1.959, 0.353, 20.836], [6.18, 4.191, 17.588], [4.49, 7.345, 20.642], [7.212, 7.358, 20.846], [2.491, 9.515, 13.654], [3.656, 5.877, 14.234], [2.57, 0.438, 17.135], [4.482, 3.85, 20.634], [1.629, 2.108, 22.646], [3.776, 6.944, 16.918], [4.28, 0.53, 18.361], [8.822, 7.252, 16.863], [2.474, 2.263, 16.123], [9.742, 7.369, 20.651], [0.572, 9.345, 13.451], [7.206, 3.859, 20.834], [3.073, 5.602, 21.117], [6.876, 2.105, 22.646], [8.324, 5.608, 21.13], [0.485, 3.857, 22.224], [2.083, 5.544, 17.411], [4.488, 0.347, 20.639], [8.47, 8.906, 18.923], [4.438, 5.596, 22.596], [4.629, 7.576, 18.591], [3.45, 4.153, 16.713], [9.992, 7.388, 18.596], [7.513, 5.656, 17.088], [4.434, 2.103, 22.593], [6.93, 2.513, 15.326], [3.508, 5.575, 18.969], [0.491, 7.358, 22.234], [0.486, 0.357, 22.229], [0.444, 1.97, 15.694], [3.075, 9.104, 21.123], [6.881, 5.601, 22.655], [8.319, 2.108, 21.121], [1.046, 7.084, 16.568], [9.691, 9.116, 22.615], [3.069, 2.104, 21.116], [3.311, 9.095, 18.886], [5.835, 1.936, 18.829], [7.46, 0.477, 16.652], [7.28, 2.405, 17.526], [8.707, 4.014, 16.901], [5.731, 3.852, 22.222], [1.788, 9.082, 17.051], [8.328, 9.108, 21.135], [1.96, 7.356, 20.839], [4.462, 3.588, 18.482], [0.65, 5.694, 18.84], [8.563, 5.574, 18.949], [0.124, 0.702, 14.453], [9.919, 7.937, 14.947], [6.27, 0.108, 14.155], [5.121, 3.881, 15.081], [4.545, 10.391, 9.916], [0.728, 8.852, 18.623], [0.265, 9.752, 15.942], [4.581, 7.074, 15.06], [4.487, 1.953, 16.773], [3.184, 8.588, 15.228], [3.199, 2.984, 14.25]]}, "run_times": ["melt and quench of 2 cells with the learned potential PET-MAD, 64 runs (155 atoms): 2,238 to 5,243 s each on 4 vCPUs (AMD EPYC, Intel Xeon).", "r²SCAN relaxation, 128 runs (155 atoms): 98 to 640 s each on 16 vCPUs (AMD EPYC, Intel Xeon).", "HSE06 single point, 4 runs (155 atoms): 400 to 647 s each on 16 vCPUs (AMD EPYC)."]}